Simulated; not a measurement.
{"formula": "Nb3Ge", "space_group": "Pm-3n", "property": "relaxed structure and ground state", "method": {"name": "AM05", "program": "VASP 6.6.1", "in_general": "The crystal is relaxed with density functional theory in VASP, a plane-wave PAW code, using AM05, a GGA functional, with spin. DFT starts from a learned potential's guess (PET-MAD or PET-OMat) where that lies near the starting structure, and from the starting structure too where the guess goes far. A few collinear magnetic orders are tried wherever a moment survives, and the relaxation keeps the starting symmetry unless such an order lowers it. All this is at 0 K, for perfectly ordered crystals, without zero-point energy, spin–orbit coupling, a Hubbard U or long-range dispersion forces. VASP gives the energies, forces and stresses, and our own optimiser moves the atoms and the cell, with the stress corrected for the finite cutoff."}, "structure": {"cell": {"a": 5.097}, "sites": [["Nb", "6c", 0.25, 0, 0.5], ["Ge", "2a", 0, 0, 0]], "relaxed_in": "AM05", "starting_structure": "a calculated one from the Materials Project", "before_relaxation": {"space_group": "Pm-3n", "cell": {"a": 5.172}, "sites": [["Nb", "6c", 0.25, 0, 0.5], ["Ge", "2a", 0, 0, 0]]}}, "values": {"volume_Å3_per_atom": 16.55, "density_g_per_cm3": 8.81, "formation_energy_eV_per_atom": -0.345, "band_gap_eV": 0.0, "magnetic_order": "none"}, "notes_on_the_results": {"notes": ["Relaxed Nb₃Ge: space group Pm-3n, 8 atoms in the primitive cell, 16.55 Å³ per atom, 8.81 g/cm³", "Neighbours: Nb has 10 Nb (2 at 2.55 and 8 at 3.12 Å) and 4 Ge at 2.85 Å. Ge has 12 Nb at 2.85 Å [icosahedron].", "Formation energy: −0.345 eV per atom, from bcc Nb (space group Im-3m) and Ge (space group Fd-3m).", "Magnetism: no moments. No lower state came from starting with parallel or opposed spins.", "Band gap (AM05): none, so it is a metal. The density of states at the Fermi level, averaged over about 0.1 eV, is 1.66 per eV per atom."]}, "run_times": {"this_calculation": ["VASP, AM05 single point, 6 runs (8 atoms): from 17 s (32 k-points, spin-polarised, light settings) to 85 s (256 k-points, spin-polarised, light settings) on 16 vCPUs, summing to 4.5 min.", "VASP, AM05 single point, 3 runs (16 atoms, 128 k-points, spin-polarised, light settings): 2.2 to 2.8 min each on 32 vCPUs, summing to 7.6 min.", "The learned potential PET-OMat, finite-difference Hessian to precondition DFT's relaxation (8 atoms): 9 s on 4 vCPUs (AMD EPYC).", "VASP, AM05 relaxation (8 atoms, 128 k-points, 4 steps): 1.7 min on 16 vCPUs (Intel Xeon).", "VASP, AM05 single point with band energies (8 atoms, 500 k-points, bands at 44 k-points): 51 s on 16 vCPUs (Intel Xeon).", "Together these used 5.9 vCPU-hours."]}}